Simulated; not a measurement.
{"material": "amorphous SiO₂/largely crystalline HfO₂ with an oxide layer of 50% Dy and 50% Ta", "family": "dipole layers between amorphous silica and largely crystalline hafnia", "design": {"dopant": "Ta", "codopant": "Dy", "share": 50}, "added_cations_1e14_per_cm2": {"Dy": 3.63, "Ta": 3.63}, "method": "Learned potentials made this structure. NEP89 quenched the two films, and PET-MAD relaxed them, and then, with every mass set to 25 u, melted the middle of the stack at 5000 K, held it at 3200 K for 4.5 ps, cooled it to 1400 K in 9 ps and then to 100 K, and relaxed it. r²SCAN in our DFT code at 500 eV (PAW, Γ point, dipole correction) then relaxed it for up to 12 steps, towards 0.12 eV/Å. Atoms tagged 0 stayed where the potentials put them, and those tagged 2 moved as one body. The undoped stacks' and crystalline oxides' values were calculated beforehand in our DFT code, with the same PAW files. A threshold shift is the vacuum step of a blank, which is the same stack with a layer of HfO₂, less this stack's. The learned potential is poor for open 4f shells, so it melted Y in place of Dy, and only the DFT relaxation tells the two apart. There Dy is trivalent, with its 4f electrons held in the core, so their levels are left out of the gap.", "check_against_measurements": "This method missed its check: for six elements, differences between mean shifts were 0.32 V off, where 0.25 was allowed and predicting no change gives 0.44. That supports a large change's direction, and not its size. The other quantities are unchecked. Measured with Dy alone, in other stacks: about −0.25 V from a 1 nm cap, of which an unknown share reached the interface (Van Elshocht et al., Journal of Vacuum Science and Technology B 27, 209, 2009).", "limits": "There is no silicon channel, gate metal or fixed charge, and the layer was put at the interface by hand. The potentials have no explicit long-range electrostatics. PET-MAD's energies favour large dipoles more than r²SCAN's do, so it probably exaggerates differences between layers. The slab's free faces can set its gap. The melt's height is fixed by an assumed volume for each oxide, which the added thickness mostly repeats.", "note": "This is one small glass. Its step scatters from glass to glass by 0.6 to 1.2 V, depending on the layer, so only the mean of many is a prediction. A state's shares are as our DFT code divides it among the atoms, and another division would give other shares.", "caution": "Some of these results are doubtful; see the notes after them.", "zero_of_the_shifts": "The blank only adds HfO₂ to HfO₂, which should shift nothing, yet its vacuum step lies 0.26 ± 0.05 V from that of the stack with no layer, for an unknown cause. So the zero of these shifts is unsure by about that much, and those from the blank were mostly more negative than the measured ones. This layer's mean shift is negative from the blank and positive from the stack with no layer, so the calculation doesn't show which way it moves a threshold.", "threshold_shift_of_all_cells_V": {"mean": -0.116, "standard_error": 0.074, "cells": 128, "mean_from_the_stack_with_no_layer": 0.149}, "r2SCAN": {"vacuum_step_hafnia_less_silica_eV": -0.083, "slab_gap_eV": 3.241, "highest_filled_state_shares": {"O": 0.95, "Si": 0.0, "Hf": 0.05, "Dy": 0.0, "Ta": 0.0}, "lowest_empty_state_shares": {"O": 0.32, "Si": 0.01, "Hf": 0.01, "Dy": 0.01, "Ta": 0.65}, "threshold_shift_V": -1.331, "largest_force_left_eV_per_angstrom": 0.055, "dopants": {"Dy": {"effective_coordination_number": 5.39, "oxygen_bond_angstrom": 2.248, "share_of_its_oxygens_on_Si": 0.52, "share_of_its_oxygens_on_Hf": 0.48}, "Ta": {"effective_coordination_number": 4.91, "oxygen_bond_angstrom": 1.937, "share_of_its_oxygens_on_Si": 0.28, "share_of_its_oxygens_on_Hf": 0.56}}, "Si_O_Si_bridges": 42, "oxygens_on_one_Si": 12, "O_O_bonds": 0}, "structure_from_the_learned_potentials": {"cell_angstrom": [10.5, 10.5, 29.0], "elements": "O O O O O Si Si O Si Si Si O Si Si O O O Si O Si Si O O Si Si Si O O O O O Si O O O O O O O O Si O O O Si O O O O O O O O Si O O O Si Si O Si Si Si O Si O Si O O O O O Hf O O O Hf O Hf O O O O O O O Hf O O O Hf Hf O O O O Hf O O O O O O Hf Hf O Hf O Hf O O Hf O O Hf Hf O O Hf O Hf O Hf O Hf O Hf O O Hf O Hf O O Hf O O O O O O O Hf Hf O O O O Dy O O Dy Ta O O O O O O Ta O O Ta Dy Dy O Ta O", "tags": "101011000000111100101101001100010011001110100001010111001011010010110110211222221212112212212221212111111112222111222112211211122212121221211211111111111111111111111111", "positions_angstrom": [[9.433, 7.342, 10.308], [6.463, 9.793, 5.003], [8.287, 10.31, 14.433], [7.145, 3.904, 5.384], [5.072, 9.495, 11.709], [9.318, 0.659, 8.72], [5.062, 9.721, 5.841], [4.737, 3.018, 5.927], [2.286, 0.317, 5.921], [1.471, 7.931, 7.19], [6.609, 5.971, 8.276], [3.157, 4.156, 7.657], [7.944, 4.637, 13.341], [8.105, 6.617, 10.95], [1.124, 8.065, 8.802], [10.214, 9.395, 16.446], [5.326, 6.929, 7.902], [5.747, 4.28, 6.119], [8.462, 5.677, 12.217], [3.699, 2.698, 7.117], [0.056, 8.471, 9.96], [4.753, 4.143, 10.3], [3.79, 0.089, 5.285], [3.941, 5.51, 10.833], [8.681, 3.822, 5.952], [6.807, 9.943, 8.27], [9.801, 9.85, 9.501], [4.386, 1.135, 13.306], [4.597, 8.189, 5.731], [6.177, 4.528, 7.67], [0.676, 4.201, 8.296], [4.186, 2.647, 9.822], [8.748, 3.639, 7.572], [8.982, 10.395, 5.064], [9.265, 7.676, 18.307], [7.097, 5.951, 9.819], [1.889, 9.407, 6.632], [8.011, 6.479, 7.555], [9.912, 2.009, 9.433], [7.681, 0.713, 8.795], [2.159, 4.261, 8.94], [4.516, 2.015, 8.336], [4.699, 6.973, 10.774], [9.978, 0.842, 7.28], [9.97, 1.032, 5.664], [5.452, 10.163, 7.38], [8.366, 7.775, 5.241], [2.544, 2.893, 9.806], [2.732, 6.909, 6.937], [0.881, 8.901, 11.298], [0.962, 0.732, 5.057], [0.583, 2.846, 17.019], [1.228, 3.795, 12.202], [0.981, 9.677, 12.703], [9.45, 2.54, 5.305], [2.49, 1.681, 6.794], [7.112, 7.765, 11.588], [7.912, 9.303, 5.582], [5.24, 0.575, 12.024], [6.299, 8.988, 9.488], [9.066, 6.73, 6.296], [5.755, 8.268, 10.867], [4.341, 6.862, 6.592], [4.889, 5.607, 5.687], [1.958, 4.878, 13.108], [9.337, 5.275, 5.614], [9.737, 3.631, 8.852], [6.761, 0.962, 12.434], [0.046, 7.358, 6.626], [2.601, 5.533, 9.867], [9.371, 4.236, 10.251], [7.828, 9.237, 7.216], [9.517, 9.445, 22.457], [3.228, 2.564, 18.093], [0.018, 5.629, 16.683], [0.13, 0.695, 22.178], [6.849, 7.694, 23.548], [5.697, 2.445, 23.987], [4.258, 2.443, 22.468], [2.889, 9.436, 23.93], [9.315, 9.464, 20.283], [0.445, 5.945, 23.993], [1.146, 6.2, 13.404], [5.698, 5.948, 23.987], [5.26, 4.196, 18.781], [6.816, 2.132, 19.261], [6.85, 4.196, 23.553], [2.888, 5.94, 23.941], [3.69, 9.439, 20.3], [0.131, 4.193, 22.181], [9.514, 2.445, 22.46], [2.873, 7.498, 19.927], [2.852, 0.693, 21.982], [5.378, 4.193, 22.171], [2.889, 2.435, 23.946], [1.252, 7.999, 18.752], [9.516, 5.945, 22.456], [4.109, 2.427, 20.428], [0.446, 2.442, 23.997], [6.858, 6.182, 19.355], [4.342, 9.752, 15.827], [2.93, 6.974, 15.669], [1.498, 0.542, 15.355], [3.226, 0.835, 19.62], [9.328, 3.964, 16.43], [4.582, 4.322, 16.062], [7.98, 7.65, 19.847], [5.379, 7.691, 22.162], [4.26, 5.941, 22.467], [2.855, 7.681, 21.982], [8.136, 2.449, 23.925], [5.322, 9.05, 17.67], [9.254, 0.766, 18.276], [4.016, 7.718, 18.272], [1.598, 7.69, 23.567], [1.596, 4.19, 23.573], [8.105, 4.195, 21.968], [4.659, 0.434, 18.225], [2.48, 3.53, 16.522], [8.105, 0.699, 21.968], [6.846, 0.696, 23.551], [9.372, 6.159, 20.351], [10.371, 9.446, 18.486], [8.136, 9.446, 23.918], [3.257, 4.214, 19.701], [1.499, 2.966, 19.894], [7.924, 0.646, 19.828], [2.853, 4.183, 21.989], [0.446, 9.443, 23.994], [4.262, 9.441, 22.459], [3.649, 1.994, 15.585], [1.598, 0.691, 23.569], [8.432, 3.042, 12.928], [0.133, 7.696, 22.173], [7.194, 4.239, 19.251], [5.698, 9.445, 23.981], [8.137, 5.949, 23.92], [2.405, 4.105, 14.493], [8.107, 7.693, 21.965], [5.847, 7.515, 16.551], [4.122, 5.967, 20.388], [5.376, 0.695, 22.166], [0.106, 6.056, 18.781], [4.308, 6.249, 16.761], [9.338, 1.946, 15.218], [1.653, 5.767, 19.972], [0.16, 0.617, 12.821], [6.362, 4.528, 13.422], [5.409, 2.461, 17.386], [0.192, 8.938, 13.956], [7.513, 3.856, 17.286], [0.88, 7.145, 15.247], [3.313, 0.295, 14.757], [1.258, 0.511, 18.938], [2.506, 9.798, 13.241], [3.488, 5.134, 12.385], [9.351, 2.163, 20.353], [6.892, 9.366, 19.071], [8.739, 4.834, 14.732], [7.685, 1.538, 14.041], [9.636, 4.103, 18.634], [6.373, 2.075, 15.165], [0.124, 2.293, 18.932], [10.172, 2.646, 11.636], [4.642, 3.499, 14.048], [4.715, 1.513, 10.82], [10.161, 0.089, 15.024], [2.737, 5.092, 17.773]]}, "structure_after_r2SCAN": {"cell_angstrom": [10.5, 10.5, 29.0], "elements": "O O O O O Si Si O Si Si Si O Si Si O O O Si O Si Si O O Si Si Si O O O O O Si O O O O O O O O Si O O O Si O O O O O O O O Si O O O Si Si O Si Si Si O Si O Si O O O O O Hf O O O Hf O Hf O O O O O O O Hf O O O Hf Hf O O O O Hf O O O O O O Hf Hf O Hf O Hf O O Hf O O Hf Hf O O Hf O Hf O Hf O Hf O Hf O O Hf O Hf O O Hf O O O O O O O Hf Hf O O O O Dy O O Dy Ta O O O O O O Ta O O Ta Dy Dy O Ta O", "tags": "101011000000111100101101001100010011001110100001010111001011010010110110211222221212112212212221212111111112222111222112211211122212121221211211111111111111111111111111", "positions_angstrom": [[9.414, 7.383, 10.273], [6.463, 9.793, 5.003], [8.2, 10.432, 14.442], [7.145, 3.904, 5.384], [5.072, 9.559, 11.712], [9.303, 0.692, 8.718], [5.062, 9.721, 5.841], [4.737, 3.018, 5.927], [2.286, 0.317, 5.921], [1.471, 7.931, 7.19], [6.609, 5.971, 8.276], [3.157, 4.156, 7.657], [7.85, 4.746, 13.302], [8.089, 6.674, 10.928], [1.116, 8.091, 8.794], [10.177, 9.523, 16.384], [5.326, 6.929, 7.902], [5.747, 4.28, 6.119], [8.459, 5.742, 12.184], [3.699, 2.698, 7.117], [0.038, 8.511, 9.941], [4.743, 4.195, 10.288], [3.79, 0.089, 5.285], [3.927, 5.57, 10.804], [8.681, 3.822, 5.952], [6.807, 9.943, 8.27], [9.766, 9.867, 9.468], [4.371, 1.242, 13.275], [4.597, 8.189, 5.731], [6.177, 4.528, 7.67], [0.676, 4.201, 8.296], [4.195, 2.687, 9.814], [8.748, 3.639, 7.572], [8.982, 10.395, 5.064], [9.131, 7.852, 18.226], [7.08, 5.986, 9.815], [1.889, 9.407, 6.632], [8.011, 6.479, 7.555], [9.891, 2.038, 9.436], [7.665, 0.741, 8.758], [2.159, 4.278, 8.938], [4.516, 2.015, 8.336], [4.683, 7.032, 10.756], [9.978, 0.842, 7.28], [9.97, 1.032, 5.664], [5.452, 10.163, 7.38], [8.366, 7.775, 5.241], [2.553, 2.924, 9.808], [2.732, 6.909, 6.937], [0.84, 8.975, 11.272], [0.962, 0.732, 5.057], [0.482, 3.013, 16.966], [1.146, 3.945, 12.106], [0.918, 9.81, 12.645], [9.45, 2.54, 5.305], [2.49, 1.681, 6.794], [7.1, 7.814, 11.58], [7.912, 9.303, 5.582], [5.235, 0.645, 12.022], [6.296, 9.012, 9.489], [9.066, 6.73, 6.296], [5.739, 8.323, 10.877], [4.341, 6.862, 6.592], [4.889, 5.607, 5.687], [1.879, 5.005, 13.04], [9.337, 5.275, 5.614], [9.733, 3.649, 8.845], [6.758, 1.04, 12.397], [0.046, 7.358, 6.626], [2.604, 5.581, 9.814], [9.325, 4.29, 10.209], [7.828, 9.237, 7.216], [9.37, 9.622, 22.374], [3.116, 2.732, 18.013], [-0.078, 5.78, 16.609], [-0.017, 0.872, 22.095], [6.702, 7.872, 23.465], [5.55, 2.622, 23.905], [4.111, 2.62, 22.385], [2.742, 9.614, 23.847], [9.188, 9.642, 20.206], [0.298, 6.123, 23.91], [1.091, 6.343, 13.336], [5.551, 6.126, 23.905], [5.146, 4.376, 18.709], [6.706, 2.315, 19.175], [6.702, 4.373, 23.47], [2.741, 6.117, 23.858], [3.562, 9.613, 20.204], [-0.016, 4.37, 22.098], [9.367, 2.622, 22.377], [2.734, 7.668, 19.854], [2.705, 0.871, 21.9], [5.231, 4.37, 22.089], [2.742, 2.613, 23.864], [1.124, 8.157, 18.676], [9.369, 6.122, 22.373], [3.996, 2.596, 20.343], [0.298, 2.62, 23.914], [6.723, 6.361, 19.264], [4.187, 9.891, 15.802], [2.867, 7.084, 15.586], [1.4, 0.745, 15.258], [3.094, 1.018, 19.544], [9.224, 4.116, 16.39], [4.485, 4.476, 15.988], [7.844, 7.82, 19.769], [5.232, 7.868, 22.079], [4.113, 6.118, 22.384], [2.708, 7.858, 21.899], [7.989, 2.626, 23.842], [5.178, 9.221, 17.641], [9.136, 0.926, 18.19], [3.878, 7.871, 18.198], [1.45, 7.868, 23.484], [1.449, 4.367, 23.49], [7.958, 4.372, 21.886], [4.55, 0.62, 18.163], [2.379, 3.7, 16.461], [7.958, 0.876, 21.885], [6.699, 0.873, 23.468], [9.23, 6.323, 20.264], [10.251, 9.605, 18.431], [7.989, 9.623, 23.835], [3.142, 4.384, 19.628], [1.4, 3.081, 19.829], [7.791, 0.82, 19.753], [2.706, 4.36, 21.906], [0.299, 9.62, 23.912], [4.115, 9.619, 22.376], [3.574, 2.154, 15.522], [1.451, 0.868, 23.486], [8.333, 3.162, 12.896], [-0.014, 7.873, 22.09], [7.088, 4.422, 19.183], [5.551, 9.622, 23.898], [7.99, 6.126, 23.837], [2.305, 4.218, 14.413], [7.96, 7.87, 21.883], [5.744, 7.708, 16.512], [3.985, 6.146, 20.303], [5.229, 0.872, 22.083], [-0.028, 6.238, 18.706], [4.241, 6.405, 16.72], [9.261, 2.083, 15.156], [1.521, 5.923, 19.877], [0.066, 0.728, 12.725], [6.265, 4.678, 13.332], [5.304, 2.627, 17.342], [0.141, 9.076, 13.905], [7.4, 4.047, 17.221], [0.818, 7.276, 15.194], [3.226, 0.46, 14.71], [1.136, 0.664, 18.846], [2.441, 9.981, 13.158], [3.428, 5.222, 12.341], [9.224, 2.331, 20.268], [6.765, 9.54, 19.018], [8.618, 4.96, 14.695], [7.606, 1.664, 14.034], [9.517, 4.261, 18.567], [6.285, 2.22, 15.134], [0.011, 2.44, 18.863], [10.082, 2.746, 11.646], [4.551, 3.638, 14.004], [4.722, 1.549, 10.793], [10.086, 0.205, 14.974], [2.635, 5.256, 17.693]]}, "notes_on_the_results": {"known_limit": "Where our DFT code holds a lanthanide's 4f shell in the core, it uses pslibrary's PAW files with an added f projector. That projector was set by agreement with VASP, so a repeat in VASP isn't wholly independent. "}, "run_times": ["melt and quench of 2 cells with the learned potential PET-MAD, 64 runs (168 atoms): 2,017 to 6,355 s each on 4 vCPUs (AMD EPYC, Intel Xeon).", "r²SCAN relaxation in our DFT code, 128 runs (168 atoms): 111 to 1,017 s each on 16 vCPUs (AMD EPYC, Intel Xeon).", "HSE06 single point in our DFT code, 4 runs (168 atoms): 610 to 1,222 s each on 16 vCPUs (AMD EPYC, Intel Xeon)."]}